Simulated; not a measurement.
{"formula": "Mg2BrCl3", "space_group": "R-3m", "property": "point defect", "of": {"defect": "O on Cl's site"}, "method": {"name": "HSE06 supercell at one k-point, with the atoms held where r²SCAN+rVV10 left them after a search in PBEsol, and corrected for its size", "program": "VASP 6.6.1, with our DFT code for the band gap and the permittivities, and pydefect 0.10.1 for the correction"}, "notes": ["Charges from +3 to −1 were calculated, in a supercell of 48 atoms whose images lie 10.4 Å apart. There, at one mean-value k-point, away from Γ, VASP relaxed 14 defect structures with PBEsol, and then, with r²SCAN+rVV10, the best at each charge that the defect held. A relaxation stops, often at its first step in the second functional, once it is predicted to gain under 4 meV more in the first or 8 meV in the second, and that gain is counted. One that runs out of steps may have up to 50 meV left. The size correction (after Kumagai and Oba) uses a static permittivity of 3.5 to 6.3 by axis.", "The remaining notes are on the crystal's structure and ground state.", "The gap of a halide in r²SCAN+rVV10 is typically 25 to 35% too narrow, by our tests."], "caution": "Some of these results are doubtful; see the notes after them.", "structure": {"cell": {"a": 7.346, "c": 18.01}, "sites": [["Mg", "3a", 0, 0, 0], ["Mg", "9e", 0.5, 0, 0], ["Br", "6c", 0, 0, 0.2459], ["Cl", "18h", 0.1657, 0.8343, 0.5921]], "relaxed_in": "r²SCAN+rVV10", "starting_structure": "a calculated one from the Alexandria database"}, "values": {"host_band_gap_eV": 6.52, "stable_charges": [1, 0, -1], "transition_levels": [{"charges": "+1/0", "above_valence_band_eV": 1.48, "below_conduction_band_eV": 5.04}, {"charges": "0/-1", "above_valence_band_eV": 1.98, "below_conduction_band_eV": 4.54}]}, "ground_state": {"method": "r²SCAN+rVV10", "program": "our DFT code", "energy_above_hull_meV_per_atom": 5, "magnetic_order": "none"}, "notes_on_the_results": {"notes": ["VASP then ran HSE06 on three of the defect's structures and on the perfect cell, with the atoms held. Those are the states that were stable in r²SCAN or might become so, and the hybrid hasn't tested any other charge. The valence-band top is the perfect cell's highest level, moved by r²SCAN's step from its k-point to the true top, and the gap of 6.5 eV is HSE06's by our DFT code.", "As the Fermi level rises through the gap, the defect's charge goes from +1 to 0, then −1. (+1/0) lies 1.48 eV above the valence-band top and 5.04 eV below the conduction-band bottom. (0/−1) lies 1.98 eV above the valence-band top and 4.54 eV below the conduction-band bottom.", "Counting from the valence-band top, the study from r²SCAN+rVV10's energies, in the same gap, has (+1/0) at 1.26 eV; (0/−1) at 2.01 eV.", "At a charge of −1, it has 3 Mg at 1.92 Å, where Cl had 3 Mg at 2.51 Å, and lies 0.6 Å off the site. At a charge of 0, with one unpaired electron and 80% of the atoms' spin on one O, it has 3 Mg at 2.02 to 2.11 Å, where Cl had 3 Mg at 2.51 Å, and lies 0.8 Å off the site. At a charge of +1, it has 1 Br at 1.86 Å and 2 Mg at 1.98 Å, where Cl had 3 Mg at 2.51 Å (of which 1 Mg is now 3.72 Å away), and lies 2.2 Å off the site.", "At a charge of +1 it has moved so far that it is really an interstitial beside a vacancy. Only the nearest neighbours are listed, so longer bonds may be left out.", "HSE06 often makes so wide a gap too narrow, by a few tenths of an eV or, in the widest, by over 2 eV, so levels may lie further from one edge or both than is given, and one just inside the true gap may be missed."], "on_the_method": {"known_error": "Only two deep acceptors' levels were checked, which were 0.06 and 0.13 eV deeper than measured."}}, "run_times": {"this_property": ["Our DFT code, r²SCAN single point, 2 runs (12 atoms): 6 s (3×3×3 k-mesh) and 7 s (5×5×5 k-mesh) on 4 vCPUs.", "Our DFT code, r²SCAN single point with band energies, 3 runs (12 atoms): from 6 s (3×3×3 k-mesh, bands at 3 k-points) to 8 s (4×4×4 k-mesh, bands at 4 k-points) on 4 vCPUs, summing to 22 s.", "Our DFT code, HSE06 single point (12 atoms, 25 k-points): 17 s on 16 vCPUs (Intel Xeon).", "Our DFT code, r²SCAN DFPT Γ-point phonons, permittivity and Born charges with their ground state (12 atoms, 3×3×3 k-mesh, further k-points of its own for the field's response): 21 s on 16 vCPUs (Intel Xeon).", "pydefect, finite-size charge corrections, 16 runs: 2 to 3 s each on 4 vCPUs (AMD EPYC), summing to 33 s.", "Its runs, timed or not, include those on the perfect crystal, and the semilocal search for the defect's structures."]}}